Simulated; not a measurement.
{"formula": "SrAu2Ge2", "space_group": "I4/mmm", "property": "barrier to an atom's migration", "of": {"atom": "Au", "mechanism": "interstitial", "path": "the easiest"}, "method": {"name": "r²SCAN in a supercell, on paths from nudged elastic bands in the learned potential PET-OMat", "program": "The DFT code, with UPET 0.3.1 and ASE 3.30 for the paths", "known_error": ""}, "notes": ["The barrier is the least energy, above the lowest form of one isolated interstitial, at which the hops that were found join into an endless path. The energy to make the interstitial, its binding to other defects, and zero-point motion are left out.", "The potential's own figures, the hops' lengths and the size corrections come from structures that the learned potential PET-OMat relaxed and DFT didn't. The potential was trained on PBE.", "Each energy has its own size correction, for the strain between the defect and its periodic copies, which the potential finds in a cell of 270 atoms.", "Within one search, any second potential only recalculates the energies, with no atom moved, and its figures aren't given here.", "The search follows a limited number of forms and hops, and can miss a lower path.", "Fixed settings of the search for hops, unless a run says otherwise: BFGS relaxes the defect's forms to 0.015 eV/Å or for 150 steps, whichever comes first. Each hop is first relaxed halfway along, in up to 5 of the roomiest ways past the atoms in between. Only hops that may bear on a barrier, and a few more, get a band, by one of those ways. Another way gets one only if its middle lies below that band's top, so a lower way can be missed. A band starts with 5 to 9 images between its ends, and has springs of 1 eV/Å² and the improved tangent. FIRE moves it to 0.3 eV/Å or for 25 steps, and then, with its top image climbing and looser limits for the others, to 0.04 eV/Å or for 80 steps. A band that passes a resting place is split there. A top image that hasn't settled is then moved on its own, by BFGS. A hop is given up if its ends relax to other places, if over 0.12 eV/Å is left on its top image, or if an atom jumps over 2.2 Å between images. In a larger cell BFGS relaxes each form and saddle to 0.01 eV/Å or for 110 steps, with a saddle kept from moving along its unstable mode, or along its band if none is found. It counts as lost there if its fastest atom's distance to one of its 4 nearest neighbours changes by over 0.3 Å. Any band still running 120 minutes into the search is stopped, and so is any relaxation at 180 minutes.", "Fixed settings of the denser bands in PET-OMat: up to 12 hops that still have no saddle, and may decide the easiest path or the barrier that was asked for, get such bands from two starts, and keep the lower. Those have 7 to 35 images between their ends, whatever number the run has set, and springs of 5 eV/Å². FIRE moves them whole for up to 250 steps, and only then do their top images climb, by BFGS. They are given up 220 minutes into the search, and in this potential the search's other two limits on time are 180 minutes longer than usual.", "Fixed settings of DFT's correction of a hop: it takes up to 10 quasi-Newton steps, which start from the potential's force constants and move no atom over 0.2 Å. They end once the next is predicted to change the energy by under 0.02 eV, or 0.06 after the last that is allowed, and that change is added. A saddle whose first forces reach 0.15 eV/Å (rms) is also tested by a step off it, if any step is left.", "The values leave out spin–orbit coupling."], "caution": "Some of these results are doubtful; see the notes after them.", "structure": {"cell": {"a": 4.549, "c": 10.365}, "sites": [["Sr", "2a", 0, 0, 0], ["Au", "4d", 0, 0.5, 0.25], ["Ge", "4e", 0, 0, 0.3789]], "relaxed_in": "r²SCAN", "starting_structure": "a measured one from the Crystallography Open Database"}, "values": {"barrier_eV": 0.25, "path_crosses_the_crystal": "along c", "hops_calculated_in_DFT": [{"between": "two like interstitial sites", "atoms_move_by_Å": [2.6, 2.6], "saddle_above_the_lowest_form_eV": 0.25}], "neighbours_of_the_atom_that_moves_farthest": {"at_the_limiting_saddle": "2 Ge at 2.46 to 2.51 Å and 1 Au at 2.63 Å", "nearest_other_atom_there": "Sr at 2.87 Å", "nearest_Ge_there_had_they_not_moved": "2.06 to 2.50 Å"}, "size_correction_in_the_barrier_eV": -0.05, "by_the_learned_potential_alone": {"barrier_eV": 0.33, "energies_along_the_limiting_hop_without_size_correction_eV": [0.01, 0.11, 0.24, 0.34, 0.38, 0.15, 0.01], "limiting_hop_bows_by_Å": 0.4}}, "ground_state": {"method": "r²SCAN", "program": "dft", "energy_above_hull_meV_per_atom": 0, "magnetic_order": "none"}, "notes_on_the_results": {"notes": ["The supercell has 45 atoms and repeats every 10.4 Å, with the crystal's lattice held. The interstitial is neutral, since the crystal is a metal. PET-MAD was tried first, but didn't reach the saddle of a hop that might decide the barrier.", "As the potential relaxes it, without DFT, the interstitial is at (0.05, 0.50, 0.00), with 4 Ge at 2.64 to 2.76 Å, 2 Sr at 2.80 Å and 2 Au at 2.82 Å.", "As the potential relaxes it, the interstitial has equivalent places 0.4 Å apart, which the search counts as one. No saddle was sought for the step between them, so if the path needs that step, the barrier may be higher.", "On the potential's interstitial and saddle, r²SCAN found forces of 0.08 eV/Å (rms). Relaxing them in r²SCAN moved atoms by up to 0.15 Å. That took 1 step for the interstitial and 1 step for the saddle.", "Of 5 candidate hops, the potential has a finished band for 2. The search dropped 3 of the 5 beforehand, for lying over about 5 eV halfway or for sliding to another resting place. With no correction for the cell's size, it has the limiting hop's top at 0.38 eV. The lowest hop that this calculation left to the potential is one of 2.92 Å along ⟨110⟩, with its top at 0.49 eV.", "No barrier is given for all three directions, since DFT didn't settle the saddle in 10 steps from the learned potential's structure."]}, "run_times": {"this_property": ["The learned potential PET-MAD, relaxations and nudged elastic bands for an interstitial's hops, then single points of the smaller cell in PET-OMat (46 atoms, at least 19 paths, minima and saddles relaxed again with 271 atoms): 2.0 h on 16 vCPUs (AMD EPYC).", "The learned potential PET-OMat, relaxations and nudged elastic bands for an interstitial's hops, then single points of the smaller cell in PET-MAD (46 atoms, at least 2 paths, minima and saddles relaxed again with 271 atoms): 1.8 min on 16 vCPUs (AMD EPYC).", "The learned potential PET-OMat, finite-difference Hessian to precondition DFT's steps, 2 runs (46 atoms): 29 s each on 4 vCPUs (AMD EPYC).", "r²SCAN single point, 4 runs (46 atoms, 4×4×4 k-mesh): 62 s to 2.1 min each on 16 vCPUs (AMD EPYC), summing to 6.3 min.", "Together these used 34 vCPU-hours."]}}